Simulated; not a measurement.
{"material": "amorphous SiO₂/largely crystalline HfO₂ with an oxide layer of Nd, at 3.6×10¹⁴ cations/cm²", "family": "thinner and thicker dipole layers between amorphous silica and largely crystalline hafnia", "design": {"dopant": "Nd", "codopant": null, "share": 50, "cations": 4}, "added_cations_1e14_per_cm2": {"Nd": 3.63}, "method": "Learned potentials made this structure. NEP89 quenched the two films, and PET-MAD relaxed them, and then, with every mass set to 25 u, melted the middle of the stack at 5000 K, held it at 3200 K for 4.5 ps, cooled it to 1400 K in 9 ps and then to 100 K, and relaxed it. r²SCAN in our DFT code at 500 eV (PAW, Γ point, dipole correction) then relaxed it for up to 12 steps, towards 0.12 eV/Å. Atoms tagged 0 stayed where the potentials put them, and those tagged 2 moved as one body. The undoped stacks' and crystalline oxides' values were calculated beforehand in our DFT code, with the same PAW files. A threshold shift is the vacuum step of a blank, which is the same stack with a layer of HfO₂, less this stack's. The learned potential is poor for open 4f shells, so it melted La in place of Nd, and only the DFT relaxation tells the two apart. There Nd is trivalent, with its 4f electrons held in the core, so their levels are left out of the gap. The blank's layer has as many cations as this one. What HSE06 adds to the blank is taken from a blank with eight. No cell was tested for whether bonds still join the silica to the hafnia.", "check_against_measurements": "At this dose the method failed its check. With La, Al and Y, mean shifts from the blank were 0.165 V off, where predicting no shift gives 0.166, though the three came out in the measured order. From the stack with no layer, which wasn't the check's zero, they were 0.05 V off. The measured values were interpolated or scaled from other doses, and the other elements and quantities are unchecked at this one. No measured shift was compared for Nd.", "limits": "There is no silicon channel, gate metal or fixed charge, and the layer was put at the interface by hand. The potentials have no explicit long-range electrostatics. PET-MAD's energies favour large dipoles more than r²SCAN's do, so it probably exaggerates differences between layers. The slab's free faces can set its gap. The melt's height is fixed by an assumed volume for each oxide, which the added thickness mostly repeats.", "note": "This is one small glass. Its step scatters from glass to glass by 0.6 to 1.2 V, depending on the layer, so only the mean of many is a prediction. A state's shares are as our DFT code divides it among the atoms, and another division would give other shares.", "caution": "Some of these results are doubtful; see the notes after them.", "zero_of_the_shifts": "The blank only adds HfO₂ to HfO₂, which should shift nothing, yet its vacuum step lies 0.21 ± 0.05 V from that of the stack with no layer, for an unknown cause. So the zero of these shifts is unsure by about that much, and those from the blank were mostly more negative than the measured ones.", "threshold_shift_of_all_cells_V": {"mean": -0.3, "standard_error": 0.073, "cells": 127, "mean_from_the_stack_with_no_layer": -0.086}, "r2SCAN": {"vacuum_step_hafnia_less_silica_eV": 0.863, "slab_gap_eV": 3.14, "highest_filled_state_shares": {"Si": 0.0, "O": 0.96, "Hf": 0.04, "Nd": 0.0}, "lowest_empty_state_shares": {"Si": 0.27, "O": 0.68, "Hf": 0.0, "Nd": 0.05}, "threshold_shift_V": -2.519, "largest_force_left_eV_per_angstrom": 0.827, "dopants": {"Nd": {"effective_coordination_number": 5.04, "oxygen_bond_angstrom": 2.368, "share_of_its_oxygens_on_Si": 0.75, "share_of_its_oxygens_on_Hf": 0.55}}, "Si_O_Si_bridges": 40, "oxygens_on_one_Si": 15, "O_O_bonds": 0}, "structure_from_the_learned_potentials": {"cell_angstrom": [10.5, 10.5, 28.0], "elements": "Si O O Si O O Si O O O O O O O O O O O Si Si O Si O O O O Si Si O O Si O O Si Si O Si O Si Si O O O O Si Si O O O O O O O Si Si O O O Si Si Si O O Si O O O Si O O O Si O O O O Hf O O O O Hf O O O O Hf O O O O O O Hf O Hf O O Hf O O O O Hf Hf Hf Hf Hf O Hf Hf Hf Hf O Hf Hf Hf O Hf O O O O Hf O Hf O O O O O O O O O O Hf O O Hf O Hf O O O O O Nd O Nd Nd O Nd O", "tags": "0010011010001101100100001001101110110010011110000110110111001001011101011112112111121122221212222122122211212111212211221112211122121222112221121111111111", "positions_angstrom": [[9.808, 4.388, 6.046], [6.827, 3.411, 7.84], [4.886, 7.461, 17.726], [0.954, 9.727, 6.494], [6.502, 7.398, 5.498], [4.84, 7.395, 10.037], [2.897, 4.439, 9.173], [2.878, 5.903, 8.402], [8.424, 7.46, 9.846], [0.759, 0.532, 5.508], [5.803, 4.938, 6.05], [9.678, 7.114, 7.502], [4.444, 4.9, 12.588], [4.729, 1.841, 11.968], [9.866, 4.404, 7.661], [2.878, 8.337, 8.836], [0.505, 2.477, 13.435], [4.779, 7.23, 7.335], [6.358, 0.833, 6.482], [10.316, 10.228, 10.642], [8.28, 4.0, 5.652], [10.03, 7.358, 5.938], [0.396, 3.266, 5.553], [7.738, 0.859, 7.38], [6.732, 6.147, 12.353], [0.888, 8.255, 5.812], [6.811, 3.658, 6.244], [8.98, 7.588, 11.374], [3.208, 9.19, 11.165], [4.859, 0.7, 7.198], [10.496, 3.592, 8.874], [6.81, 7.94, 14.544], [7.096, 1.047, 12.233], [3.263, 0.778, 7.632], [5.83, 3.413, 9.154], [2.652, 4.628, 10.738], [3.914, 7.117, 8.678], [10.159, 9.804, 7.516], [5.914, 1.075, 11.144], [6.037, 6.415, 6.693], [4.265, 3.652, 8.659], [10.171, 10.471, 14.293], [6.127, 1.95, 9.784], [1.576, 3.596, 8.674], [6.576, 7.586, 13.022], [0.844, 1.93, 6.358], [7.196, 6.24, 7.852], [6.655, 10.052, 5.5], [10.175, 5.834, 5.372], [1.227, 5.044, 13.838], [7.793, 8.369, 12.243], [2.39, 1.992, 6.921], [9.617, 6.273, 11.987], [2.6, 9.651, 9.712], [7.415, 8.677, 5.895], [10.056, 8.801, 11.332], [9.845, 3.433, 10.262], [3.28, 0.576, 9.245], [9.21, 0.554, 8.027], [8.287, 7.394, 8.27], [0.651, 0.85, 13.43], [6.299, 2.237, 5.637], [8.869, 8.301, 5.25], [4.787, 8.719, 11.045], [10.222, 1.77, 7.558], [6.892, 3.718, 12.577], [5.635, 10.013, 10.632], [5.904, 4.819, 11.914], [7.6, 8.695, 7.537], [1.057, 9.961, 9.673], [2.43, 9.941, 7.162], [0.835, 4.751, 15.44], [6.474, 5.453, 19.11], [9.876, 10.448, 18.871], [2.675, 5.276, 19.136], [6.269, 9.022, 22.738], [4.584, 5.65, 18.553], [2.255, 7.803, 18.313], [2.771, 9.025, 22.74], [1.853, 3.609, 15.991], [4.578, 9.025, 15.866], [1.159, 9.493, 18.268], [6.017, 4.578, 10.284], [4.516, 6.619, 20.736], [9.71, 4.337, 15.395], [7.954, 2.264, 14.539], [4.514, 2.621, 22.312], [9.767, 6.583, 22.697], [1.018, 9.344, 20.927], [2.768, 3.77, 22.75], [1.055, 6.019, 16.474], [6.265, 1.328, 22.683], [3.939, 2.664, 14.371], [2.768, 10.459, 21.207], [1.01, 1.374, 20.727], [6.27, 10.46, 21.21], [4.514, 1.369, 20.726], [10.176, 7.834, 18.373], [9.769, 10.463, 21.213], [9.769, 9.027, 22.745], [9.708, 5.319, 19.033], [4.519, 9.342, 20.921], [8.018, 1.372, 20.731], [4.519, 7.875, 22.317], [7.988, 0.216, 18.193], [6.459, 8.192, 16.623], [1.015, 2.621, 22.317], [3.858, 3.55, 16.219], [6.262, 3.77, 22.74], [0.937, 6.224, 18.517], [8.267, 6.779, 18.638], [7.958, 3.435, 16.105], [8.02, 7.876, 22.317], [6.078, 0.438, 18.927], [6.266, 5.21, 21.216], [2.766, 5.211, 21.222], [3.164, 7.666, 16.429], [5.996, 3.574, 15.607], [1.018, 7.878, 22.322], [9.766, 1.331, 22.688], [2.794, 7.456, 14.485], [2.752, 0.138, 19.032], [5.119, 8.16, 12.523], [9.768, 5.213, 21.223], [8.021, 6.622, 20.735], [3.633, 0.169, 15.174], [3.79, 1.401, 16.7], [4.486, 3.376, 18.18], [8.018, 4.096, 20.93], [8.022, 9.344, 20.924], [8.13, 2.097, 17.445], [2.768, 6.582, 22.693], [2.241, 0.537, 13.678], [2.764, 1.328, 22.678], [1.017, 4.097, 20.935], [6.271, 6.58, 22.688], [5.914, 2.354, 13.819], [7.54, 9.994, 16.369], [4.513, 4.093, 20.925], [8.016, 2.624, 22.317], [9.765, 3.772, 22.749], [4.359, 1.387, 18.656], [2.038, 9.565, 16.45], [1.014, 6.624, 20.739], [0.303, 0.708, 11.794], [5.495, 0.501, 14.429], [9.169, 0.368, 9.644], [2.707, 2.96, 12.505], [3.875, 5.534, 16.578], [2.546, 6.57, 12.649], [9.379, 4.014, 12.731], [7.533, 6.479, 16.818], [7.96, 10.28, 14.107], [7.42, 8.597, 18.408]]}, "structure_after_r2SCAN": {"cell_angstrom": [10.5, 10.5, 28.0], "elements": "Si O O Si O O Si O O O O O O O O O O O Si Si O Si O O O O Si Si O O Si O O Si Si O Si O Si Si O O O O Si Si O O O O O O O Si Si O O O Si Si Si O O Si O O O Si O O O Si O O O O Hf O O O O Hf O O O O Hf O O O O O O Hf O Hf O O Hf O O O O Hf Hf Hf Hf Hf O Hf Hf Hf Hf O Hf Hf Hf O Hf O O O O Hf O Hf O O O O O O O O O O Hf O O Hf O Hf O O O O O Nd O Nd Nd O Nd O", "tags": "0010011010001101100100001001101110110010011110000110110111001001011101011112112111121122221212222122122211212111212211221112211122121222112221121111111111", "positions_angstrom": [[9.808, 4.388, 6.046], [6.827, 3.411, 7.84], [5.066, 7.109, 17.471], [0.954, 9.727, 6.494], [6.502, 7.398, 5.498], [4.868, 7.354, 10.008], [2.894, 4.423, 9.16], [2.878, 5.903, 8.402], [8.359, 7.32, 9.84], [0.759, 0.532, 5.508], [5.803, 4.938, 6.05], [9.678, 7.114, 7.502], [4.538, 5.116, 12.405], [4.716, 1.689, 11.822], [9.866, 4.404, 7.661], [2.859, 8.352, 8.909], [0.591, 2.391, 13.009], [4.779, 7.23, 7.335], [6.358, 0.833, 6.482], [10.283, 10.063, 10.648], [8.28, 4.0, 5.652], [10.03, 7.358, 5.938], [0.396, 3.266, 5.553], [7.738, 0.859, 7.38], [6.965, 6.107, 12.24], [0.888, 8.255, 5.812], [6.811, 3.658, 6.244], [9.201, 7.389, 11.24], [3.37, 9.182, 11.208], [4.859, 0.7, 7.198], [10.488, 3.542, 8.849], [7.103, 7.861, 14.418], [7.13, 0.927, 12.131], [3.263, 0.778, 7.632], [5.837, 3.408, 9.142], [2.666, 4.592, 10.717], [3.914, 7.117, 8.678], [10.159, 9.804, 7.516], [5.957, 1.002, 11.035], [6.037, 6.415, 6.693], [4.265, 3.652, 8.659], [10.271, 10.726, 14.642], [6.199, 1.956, 9.734], [1.562, 3.612, 8.639], [6.887, 7.567, 12.896], [0.844, 1.93, 6.358], [7.196, 6.24, 7.852], [6.655, 10.052, 5.5], [10.175, 5.834, 5.372], [1.546, 4.885, 13.646], [8.206, 8.297, 12.214], [2.39, 1.992, 6.921], [9.803, 6.055, 11.827], [2.672, 9.69, 9.805], [7.415, 8.677, 5.895], [10.351, 8.463, 10.874], [9.806, 3.25, 10.203], [3.37, 0.562, 9.228], [9.21, 0.554, 8.027], [8.287, 7.394, 8.27], [0.657, 0.798, 13.455], [6.299, 2.237, 5.637], [8.869, 8.301, 5.25], [4.941, 8.704, 10.975], [10.222, 1.77, 7.558], [6.866, 3.657, 12.471], [5.729, 9.975, 10.393], [5.999, 4.849, 11.83], [7.6, 8.695, 7.537], [1.188, 10.25, 9.902], [2.43, 9.941, 7.162], [0.989, 4.539, 15.189], [6.638, 5.135, 18.842], [10.016, 10.185, 18.641], [2.817, 4.989, 18.876], [6.422, 8.72, 22.471], [4.74, 5.299, 18.303], [2.416, 7.548, 18.076], [2.923, 8.723, 22.473], [1.877, 3.288, 15.718], [4.792, 8.85, 15.834], [1.283, 9.232, 18.025], [6.084, 4.612, 10.199], [4.668, 6.318, 20.469], [9.857, 4.201, 15.022], [8.101, 2.195, 14.315], [4.666, 2.32, 22.045], [9.92, 6.282, 22.43], [1.17, 9.042, 20.66], [2.92, 3.468, 22.483], [1.222, 5.78, 16.22], [6.417, 1.027, 22.416], [4.17, 2.923, 14.095], [2.92, 10.157, 20.94], [1.162, 1.072, 20.46], [6.422, 10.158, 20.943], [4.666, 1.067, 20.459], [10.332, 7.562, 18.131], [9.921, 10.162, 20.946], [9.922, 8.725, 22.478], [9.871, 5.033, 18.736], [4.671, 9.04, 20.654], [8.17, 1.071, 20.464], [4.672, 7.574, 22.05], [8.155, 0.049, 17.98], [6.638, 7.983, 16.452], [1.167, 2.32, 22.05], [3.896, 3.266, 16.048], [6.415, 3.469, 22.473], [1.098, 5.966, 18.3], [8.428, 6.492, 18.395], [8.094, 3.303, 15.972], [8.173, 7.574, 22.05], [6.231, 0.148, 18.656], [6.418, 4.908, 20.949], [2.919, 4.909, 20.955], [3.364, 7.416, 16.269], [6.143, 3.18, 15.599], [1.171, 7.576, 22.055], [9.918, 1.029, 22.42], [3.098, 7.642, 14.298], [2.909, -0.161, 18.784], [5.486, 8.238, 12.402], [9.92, 4.912, 20.956], [8.173, 6.32, 20.468], [3.673, -0.261, 14.966], [3.862, 1.133, 16.4], [4.57, 3.064, 17.987], [8.171, 3.794, 20.663], [8.174, 9.043, 20.658], [8.336, 1.945, 17.248], [2.92, 6.281, 22.426], [2.251, 0.471, 13.513], [2.916, 1.027, 22.411], [1.169, 3.795, 20.668], [6.423, 6.278, 22.42], [6.028, 2.18, 13.722], [7.665, 9.851, 16.166], [4.665, 3.791, 20.658], [8.168, 2.322, 22.05], [9.917, 3.471, 22.482], [4.492, 1.056, 18.389], [2.166, 9.314, 16.236], [1.166, 6.323, 20.472], [-0.215, 0.197, 12.094], [5.477, 0.35, 14.236], [9.179, 0.247, 9.627], [2.796, 2.924, 12.433], [3.961, 5.233, 16.343], [2.677, 6.52, 12.546], [9.354, 3.845, 12.614], [7.686, 6.179, 16.575], [8.19, 10.24, 14.001], [7.632, 8.339, 18.165]]}, "notes_on_the_results": {"known_limit": "Where our DFT code holds a lanthanide's 4f shell in the core, it uses pslibrary's PAW files with an added f projector. That projector was set by agreement with VASP, so a repeat in VASP isn't wholly independent. "}, "run_times": ["melt and quench of 2 cells with the learned potential PET-MAD, 64 runs (154 atoms): 2,499 to 5,071 s each on 4 vCPUs (AMD EPYC, Intel Xeon).", "r²SCAN relaxation in our DFT code, 127 runs (154 atoms): 107 to 627 s each on 16 vCPUs (AMD EPYC, Intel Xeon).", "HSE06 single point in our DFT code, 4 runs (154 atoms): 523 to 857 s each on 16 vCPUs (AMD EPYC, Intel Xeon)."]}